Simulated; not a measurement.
{"material": "amorphous SiO₂/largely crystalline HfO₂ with an oxide layer of Li, at 3.6×10¹⁴ cations/cm²", "family": "thinner and thicker dipole layers between amorphous silica and largely crystalline hafnia", "design": {"dopant": "Li", "codopant": null, "share": 50, "cations": 4}, "added_cations_1e14_per_cm2": {"Li": 3.63}, "method": "Learned potentials made this structure. NEP89 quenched the two films, and PET-MAD relaxed them, and then, with every mass set to 25 u, melted the middle of the stack at 5000 K, held it at 3200 K for 4.5 ps, cooled it to 1400 K in 9 ps and then to 100 K, and relaxed it. r²SCAN at 500 eV (PAW, Γ point, dipole correction) then relaxed it for up to 12 steps, towards 0.12 eV/Å. Atoms tagged 0 stayed where the potentials put them, and those tagged 2 moved as one body. The undoped stacks' and crystalline oxides' values were calculated beforehand in the DFT code, with the same PAW files. A threshold shift is the vacuum step of a blank, which is the same stack with a layer of HfO₂, less this stack's. The blank's layer has as many cations as this one. What HSE06 adds to the blank is taken from a blank with eight. No cell was tested for whether bonds still join the silica to the hafnia.", "check_against_measurements": "At this dose the method failed its check. With La, Al and Y, mean shifts from the blank were 0.165 V off, where predicting no shift gives 0.166, though the three came out in the measured order. From the stack with no layer, which wasn't the check's zero, they were 0.05 V off. The measured values were interpolated or scaled from other doses, and the other elements and quantities are unchecked at this one. No measured shift was compared for Li.", "limits": "There is no silicon channel, gate metal or fixed charge, and the layer was put at the interface by hand. The potentials have no explicit long-range electrostatics. PET-MAD's energies favour large dipoles more than r²SCAN's do, so it probably exaggerates differences between layers. The slab's free faces can set its gap. The melt's height is fixed by an assumed volume for each oxide, which the added thickness mostly repeats.", "note": "This is one small glass. Its step scatters from glass to glass by 0.6 to 1.2 V, depending on the layer, so only the mean of many is a prediction. A state's shares are as the DFT code divides it among the atoms, and another division would give other shares.", "zero_of_the_shifts": "The blank only adds HfO₂ to HfO₂, which should shift nothing, yet its vacuum step lies 0.21 ± 0.05 V from that of the stack with no layer, for an unknown cause. So the zero of these shifts is unsure by about that much, and those from the blank were mostly more negative than the measured ones.", "threshold_shift_of_all_cells_V": {"mean": -0.721, "standard_error": 0.085, "cells": 127, "mean_from_the_stack_with_no_layer": -0.509}, "r2SCAN": {"vacuum_step_hafnia_less_silica_eV": -0.366, "slab_gap_eV": 3.82, "highest_filled_state_shares": {"O": 0.93, "Si": 0.05, "Hf": 0.0, "Li": 0.02}, "lowest_empty_state_shares": {"O": 0.4, "Si": 0.0, "Hf": 0.6, "Li": 0.0}, "threshold_shift_V": -1.554, "largest_force_left_eV_per_angstrom": 0.052, "dopants": {"Li": {"effective_coordination_number": 2.35, "oxygen_bond_angstrom": 1.909, "share_of_its_oxygens_on_Si": 0.78, "share_of_its_oxygens_on_Hf": 0.56}}, "Si_O_Si_bridges": 40, "oxygens_on_one_Si": 17, "O_O_bonds": 0}, "structure_from_the_learned_potentials": {"cell_angstrom": [10.5, 10.5, 27.0], "elements": "O O O O O O O O Si O Si O O O Si O Si O O Si O Si O O Si Si Si O O O Si O O O Si O Si O O O Si O O O O O O O O Si Si Si Si O Si O O O O Si O O Si O Si O Si O O O Si Si Hf O O Hf Hf O O O O Hf O O O O O Hf O Hf O O O O Hf O O Hf O Hf O Hf O O O O O O Hf O O O O Hf Hf Hf O Hf O O Hf O O O Hf O Hf O O O Hf Hf O O Hf O Hf O O O Hf O Hf O Li O Li Li Li O", "tags": "001010101101101100101000000111100101010101101000101000101111001110101011212122221212212111121121211212122211222212112122112122122122112111121211111111", "positions_angstrom": [[5.346, 7.885, 5.5], [6.791, 5.822, 5.901], [5.752, 0.497, 9.716], [0.037, 2.566, 6.716], [4.408, 0.472, 11.893], [3.437, 4.273, 8.135], [6.41, 9.62, 13.178], [1.665, 0.792, 5.748], [3.799, 9.107, 15.046], [6.051, 1.716, 13.473], [1.586, 2.216, 6.51], [7.254, 4.556, 9.853], [9.982, 8.836, 10.984], [2.336, 8.826, 7.246], [7.127, 10.208, 9.359], [1.691, 3.062, 10.029], [7.77, 0.373, 6.349], [4.191, 5.452, 5.876], [6.332, 2.517, 16.095], [1.474, 7.513, 7.723], [4.24, 0.034, 14.409], [8.383, 5.905, 6.17], [7.542, 0.557, 7.944], [5.347, 9.317, 7.696], [9.937, 8.491, 5.96], [5.214, 8.133, 8.811], [2.143, 9.734, 5.885], [10.21, 3.389, 11.647], [5.01, 8.895, 16.16], [4.194, 7.95, 9.996], [9.496, 10.244, 11.412], [5.153, 6.782, 7.896], [8.458, 3.424, 8.035], [1.924, 2.338, 12.579], [2.932, 2.97, 8.95], [3.042, 10.185, 9.876], [5.375, 6.476, 6.299], [8.299, 7.805, 13.864], [8.534, 5.994, 7.795], [2.239, 8.267, 11.707], [9.028, 3.075, 6.537], [4.157, 3.118, 14.913], [9.793, 5.236, 9.862], [8.937, 9.77, 6.05], [0.4, 6.06, 12.097], [9.098, 7.178, 5.423], [3.725, 9.862, 5.444], [1.899, 6.135, 6.943], [8.21, 0.197, 10.433], [8.52, 4.809, 8.906], [5.333, 7.528, 17.069], [2.922, 4.879, 6.704], [5.168, 9.394, 6.068], [10.449, 7.977, 7.414], [7.896, 9.375, 13.898], [0.84, 8.941, 5.181], [6.715, 8.601, 9.443], [0.159, 0.922, 11.153], [8.922, 10.282, 12.983], [0.904, 2.348, 11.323], [6.382, 10.398, 5.635], [2.355, 1.893, 7.896], [2.722, 8.602, 10.253], [4.097, 2.244, 9.809], [5.31, 0.287, 13.21], [8.192, 1.866, 5.841], [4.275, 0.691, 10.316], [2.261, 3.598, 5.912], [1.727, 7.624, 9.32], [8.988, 4.465, 5.686], [9.882, 4.939, 11.48], [5.75, 2.848, 14.563], [3.944, 2.547, 21.394], [6.632, 4.376, 17.979], [2.655, 4.3, 21.764], [2.043, 6.962, 13.196], [1.278, 4.299, 20.294], [0.156, 9.55, 19.997], [7.936, 6.042, 19.803], [7.93, 9.544, 19.803], [1.162, 6.072, 16.526], [3.94, 9.547, 21.395], [4.161, 6.35, 16.326], [5.409, 6.048, 19.996], [5.095, 7.797, 21.815], [1.71, 0.719, 18.217], [2.682, 9.548, 19.811], [2.219, 3.558, 14.096], [6.258, 4.361, 14.402], [2.762, 2.425, 17.664], [7.232, 0.757, 18.015], [7.9, 7.796, 21.755], [10.095, 9.872, 16.821], [1.721, 2.868, 15.997], [1.278, 7.8, 20.296], [8.967, 5.502, 15.79], [2.65, 0.798, 21.766], [9.447, 6.2, 13.997], [6.684, 7.988, 18.086], [3.946, 6.047, 21.392], [4.137, 7.785, 18.214], [6.529, 4.299, 20.289], [4.145, 0.896, 17.493], [10.341, 7.8, 21.819], [5.096, 4.298, 21.816], [2.652, 7.8, 21.767], [8.576, 5.251, 12.395], [1.45, 4.183, 18.201], [9.189, 9.547, 21.387], [2.686, 6.051, 19.81], [0.158, 2.55, 19.998], [5.405, 9.55, 19.999], [3.907, 4.166, 17.598], [9.191, 2.549, 21.387], [0.53, 8.155, 16.479], [3.153, 9.711, 17.872], [5.092, 0.799, 21.818], [5.39, 4.687, 16.305], [7.899, 0.8, 21.752], [10.339, 0.798, 21.816], [0.062, 4.138, 16.476], [2.906, 5.226, 13.329], [7.902, 4.301, 21.765], [9.178, 4.383, 18.047], [6.522, 0.799, 20.286], [7.933, 2.556, 19.804], [8.278, 9.548, 17.4], [0.161, 6.05, 20.003], [10.343, 4.297, 21.818], [9.27, 7.644, 17.461], [1.276, 0.799, 20.294], [9.19, 6.046, 21.39], [7.691, 9.774, 15.488], [0.524, 7.524, 14.45], [6.525, 7.799, 20.286], [0.414, 4.5, 14.412], [2.708, 5.974, 17.736], [3.571, 7.938, 14.025], [6.472, 6.436, 16.373], [2.684, 2.545, 19.812], [8.109, 6.035, 17.62], [5.406, 2.55, 19.998], [7.898, 2.68, 17.578], [1.605, 7.948, 18.175], [6.932, 5.007, 11.625], [9.367, 2.498, 16.379], [6.849, 2.78, 9.281], [5.786, 0.702, 16.621], [0.168, 7.336, 10.548], [2.44, 9.255, 15.985]]}, "structure_after_r2SCAN": {"cell_angstrom": [10.5, 10.5, 27.0], "elements": "O O O O O O O O Si O Si O O O Si O Si O O Si O Si O O Si Si Si O O O Si O O O Si O Si O O O Si O O O O O O O O Si Si Si Si O Si O O O O Si O O Si O Si O Si O O O Si Si Hf O O Hf Hf O O O O Hf O O O O O Hf O Hf O O O O Hf O O Hf O Hf O Hf O O O O O O Hf O O O O Hf Hf Hf O Hf O O Hf O O O Hf O Hf O O O Hf Hf O O Hf O Hf O O O Hf O Hf O Li O Li Li Li O", "tags": "001010101101101100101000000111100101010101101000101000101111001110101011212122221212212111121121211212122211222212112122112122122122112111121211111111", "positions_angstrom": [[5.346, 7.885, 5.5], [6.791, 5.822, 5.901], [5.774, 0.518, 9.699], [0.037, 2.566, 6.716], [4.407, 0.627, 11.848], [3.437, 4.273, 8.135], [6.44, 9.948, 13.161], [1.665, 0.792, 5.748], [3.848, 9.444, 14.95], [6.047, 2.062, 13.343], [1.586, 2.216, 6.51], [7.292, 4.542, 9.896], [10.034, 9.013, 10.982], [2.336, 8.826, 7.246], [7.144, 10.223, 9.364], [1.709, 3.136, 10.018], [7.77, 0.373, 6.349], [4.191, 5.452, 5.876], [6.485, 2.927, 15.948], [1.474, 7.513, 7.723], [4.248, 0.391, 14.337], [8.383, 5.905, 6.17], [7.542, 0.557, 7.944], [5.347, 9.317, 7.696], [9.937, 8.491, 5.96], [5.214, 8.133, 8.811], [2.143, 9.734, 5.885], [10.282, 3.582, 11.707], [5.105, 9.277, 16.018], [4.191, 7.96, 9.992], [9.528, 10.416, 11.401], [5.153, 6.782, 7.896], [8.458, 3.424, 8.035], [1.983, 2.526, 12.579], [2.932, 2.97, 8.95], [3.085, 10.222, 9.809], [5.375, 6.476, 6.299], [8.268, 8.098, 13.817], [8.534, 5.994, 7.795], [2.247, 8.418, 11.681], [9.028, 3.075, 6.537], [4.236, 3.441, 14.859], [9.81, 5.283, 9.823], [8.937, 9.77, 6.05], [0.442, 6.279, 12.009], [9.098, 7.178, 5.423], [3.725, 9.862, 5.444], [1.899, 6.135, 6.943], [8.217, 0.285, 10.415], [8.52, 4.809, 8.906], [5.47, 7.946, 16.955], [2.922, 4.879, 6.704], [5.168, 9.394, 6.068], [10.449, 7.977, 7.414], [7.915, 9.676, 13.875], [0.84, 8.941, 5.181], [6.72, 8.617, 9.446], [0.162, 1.107, 11.138], [8.971, 10.531, 12.959], [0.934, 2.506, 11.35], [6.382, 10.398, 5.635], [2.355, 1.893, 7.896], [2.736, 8.657, 10.219], [4.127, 2.276, 9.762], [5.333, 0.605, 13.154], [8.192, 1.866, 5.841], [4.296, 0.736, 10.27], [2.261, 3.598, 5.912], [1.735, 7.653, 9.315], [8.988, 4.465, 5.686], [9.929, 5.116, 11.458], [5.812, 3.207, 14.45], [4.114, 2.997, 21.291], [6.787, 4.799, 17.843], [2.825, 4.75, 21.661], [2.078, 7.163, 13.194], [1.449, 4.749, 20.192], [0.327, 9.999, 19.895], [8.106, 6.492, 19.701], [8.101, 9.994, 19.7], [1.335, 6.506, 16.408], [4.111, 9.997, 21.292], [4.302, 6.763, 16.222], [5.58, 6.498, 19.894], [5.265, 8.247, 21.712], [1.868, 1.161, 18.111], [2.853, 9.997, 19.709], [2.31, 3.838, 14.016], [6.289, 4.722, 14.196], [2.939, 2.848, 17.564], [7.388, 1.199, 17.916], [8.071, 8.246, 21.653], [10.22, 10.292, 16.731], [1.827, 3.255, 15.936], [1.448, 8.25, 20.193], [9.075, 5.884, 15.705], [2.82, 1.247, 21.663], [9.481, 6.552, 13.895], [6.822, 8.419, 17.975], [4.117, 6.497, 21.289], [4.287, 8.211, 18.113], [6.7, 4.748, 20.186], [4.303, 1.311, 17.39], [10.511, 8.25, 21.716], [5.267, 4.748, 21.714], [2.823, 8.25, 21.665], [8.629, 5.479, 12.355], [1.619, 4.636, 18.098], [9.359, 9.997, 21.284], [2.856, 6.501, 19.708], [0.329, 2.999, 19.895], [5.575, 9.999, 19.896], [4.073, 4.596, 17.476], [9.361, 2.998, 21.285], [0.64, 8.567, 16.37], [3.285, 10.138, 17.767], [5.263, 1.248, 21.716], [5.528, 5.105, 16.172], [8.07, 1.25, 21.649], [10.51, 1.248, 21.713], [0.215, 4.561, 16.403], [3.037, 5.47, 13.21], [8.072, 4.75, 21.662], [9.34, 4.818, 17.968], [6.692, 1.249, 20.184], [8.103, 3.006, 19.701], [8.424, 9.96, 17.351], [0.332, 6.5, 19.9], [10.514, 4.746, 21.715], [9.412, 8.058, 17.384], [1.446, 1.249, 20.191], [9.361, 6.496, 21.287], [7.767, 10.12, 15.448], [0.532, 7.873, 14.356], [6.695, 8.249, 20.183], [0.585, 4.919, 14.336], [2.861, 6.418, 17.637], [3.572, 8.248, 13.971], [6.605, 6.851, 16.269], [2.855, 2.995, 19.709], [8.247, 6.457, 17.527], [5.577, 2.999, 19.896], [8.05, 3.112, 17.469], [1.735, 8.38, 18.073], [6.955, 5.055, 11.723], [9.504, 2.937, 16.265], [6.929, 2.745, 9.383], [5.958, 1.112, 16.536], [0.163, 7.504, 10.511], [2.518, 9.642, 15.905]]}, "run_times": ["melt and quench of 2 cells with the learned potential PET-MAD, 64 runs (150 atoms): 2,123 to 4,184 s each on 4 vCPUs (AMD EPYC, Intel Xeon).", "r²SCAN relaxation, 127 runs (150 atoms): 63 to 584 s each on 16 vCPUs (AMD EPYC, Intel Xeon).", "HSE06 single point, 4 runs (150 atoms): 293 to 664 s each on 16 vCPUs (AMD EPYC)."]}